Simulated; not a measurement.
{"material": "amorphous SiO₂/largely crystalline HfO₂ with an oxide layer of 75% Ge and 25% In", "family": "dipole layers between amorphous silica and largely crystalline hafnia", "design": {"dopant": "In", "codopant": "Ge", "share": 75}, "added_cations_1e14_per_cm2": {"Ge": 5.44, "In": 1.81}, "method": "Learned potentials made this structure. NEP89 quenched the two films, and PET-MAD relaxed them, and then, with every mass set to 25 u, melted the middle of the stack at 5000 K, held it at 3200 K for 4.5 ps, cooled it to 1400 K in 9 ps and then to 100 K, and relaxed it. r²SCAN at 500 eV (PAW, Γ point, dipole correction) then relaxed it for up to 12 steps, towards 0.12 eV/Å. Atoms tagged 0 stayed where the potentials put them, and those tagged 2 moved as one body. The undoped stacks' and crystalline oxides' values were calculated beforehand in the DFT code, with the same PAW files. A threshold shift is the vacuum step of a blank, which is the same stack with a layer of HfO₂, less this stack's.", "check_against_measurements": "This method missed its check: for six elements, differences between mean shifts were 0.32 V off, where 0.25 was allowed and predicting no change gives 0.44. That supports a large change's direction, and not its size. The other quantities are unchecked. No measured shift was compared for Ge. No measured shift was compared for In.", "limits": "There is no silicon channel, gate metal or fixed charge, and the layer was put at the interface by hand. The potentials have no explicit long-range electrostatics. PET-MAD's energies favour large dipoles more than r²SCAN's do, so it probably exaggerates differences between layers. The slab's free faces can set its gap. The melt's height is fixed by an assumed volume for each oxide, which the added thickness mostly repeats.", "note": "This is one small glass. Its step scatters from glass to glass by 0.6 to 1.2 V, depending on the layer, so only the mean of many is a prediction. A state's shares are as the DFT code divides it among the atoms, and another division would give other shares.", "zero_of_the_shifts": "The blank only adds HfO₂ to HfO₂, which should shift nothing, yet its vacuum step lies 0.26 ± 0.05 V from that of the stack with no layer, for an unknown cause. So the zero of these shifts is unsure by about that much, and those from the blank were mostly more negative than the measured ones. This layer's mean shift is negative from the blank and positive from the stack with no layer, so the calculation doesn't show which way it moves a threshold.", "threshold_shift_of_all_cells_V": {"mean": -0.107, "standard_error": 0.071, "cells": 124, "mean_from_the_stack_with_no_layer": 0.168}, "r2SCAN": {"vacuum_step_hafnia_less_silica_eV": -0.834, "slab_gap_eV": 3.336, "highest_filled_state_shares": {"O": 0.96, "Si": 0.0, "Hf": 0.04, "Ge": 0.0, "In": 0.0}, "lowest_empty_state_shares": {"O": 0.55, "Si": 0.01, "Hf": 0.15, "Ge": 0.06, "In": 0.24}, "threshold_shift_V": -0.843, "largest_force_left_eV_per_angstrom": 0.134, "dopants": {"Ge": {"effective_coordination_number": 4.12, "oxygen_bond_angstrom": 1.761, "share_of_its_oxygens_on_Si": 0.3, "share_of_its_oxygens_on_Hf": 0.61}, "In": {"effective_coordination_number": 4.61, "oxygen_bond_angstrom": 2.101, "share_of_its_oxygens_on_Si": 0.1, "share_of_its_oxygens_on_Hf": 0.9}}, "Si_O_Si_bridges": 43, "oxygens_on_one_Si": 10, "O_O_bonds": 0}, "structure_from_the_learned_potentials": {"cell_angstrom": [10.5, 10.5, 29.0], "elements": "O O O O Si O O Si Si Si O O Si O O O O Si Si O O O O O Si Si O Si O O O O O Si Si Si O Si Si Si Si O O O O O O Si O O O O O O O O O O Si Si Si O O Si O O Si O O O Si O O O Hf O O Hf O O O Hf O O Hf O Hf Hf O O O O Hf Hf Hf O O O Hf Hf O O O O O O O Hf Hf Hf Hf O O Hf Hf O O O O Hf O O Hf Hf O Hf O Hf O O O Hf O O O O O O Hf O O O O O O O Ge In Ge O O O O O Ge Ge In O O Ge O O Ge O O O O", "tags": "01001011111001110110111010011010100000000111001001101010000100000110111021211212122221222112111221122222221111111222111112112112121212122222121111111111111111111111111", "positions_angstrom": [[6.782, 2.084, 7.417], [9.013, 8.418, 10.657], [2.41, 1.189, 8.214], [6.141, 0.869, 5.177], [1.507, 6.689, 11.896], [6.708, 7.78, 6.446], [5.092, 7.408, 12.121], [8.986, 1.486, 11.648], [0.13, 5.422, 9.67], [5.766, 8.794, 12.56], [2.288, 2.766, 12.043], [4.824, 8.987, 5.298], [7.979, 6.825, 6.864], [0.868, 4.099, 10.266], [4.72, 6.092, 9.809], [2.485, 5.386, 11.878], [10.348, 5.186, 8.099], [2.469, 0.336, 9.592], [8.399, 7.16, 9.801], [9.706, 1.882, 7.82], [1.248, 0.566, 10.619], [7.406, 8.46, 12.817], [9.124, 5.758, 10.173], [5.014, 4.557, 7.614], [5.209, 0.99, 11.015], [10.426, 5.354, 6.484], [1.465, 5.712, 6.032], [2.319, 4.005, 11.027], [2.296, 9.295, 9.137], [2.702, 5.34, 8.309], [0.934, 6.699, 10.361], [10.083, 3.88, 5.927], [10.276, 1.639, 12.613], [9.359, 0.531, 8.654], [7.016, 2.098, 5.804], [4.957, 0.007, 5.905], [5.346, 5.989, 5.356], [6.513, 0.741, 8.274], [1.21, 9.049, 7.937], [5.143, 7.518, 5.965], [9.977, 2.309, 6.273], [6.939, 6.917, 10.425], [8.178, 0.124, 11.938], [0.522, 7.781, 18.356], [9.336, 6.486, 5.988], [7.905, 10.429, 8.292], [3.739, 0.78, 10.43], [2.366, 6.455, 7.182], [0.948, 1.643, 5.938], [5.551, 10.005, 11.568], [6.173, 1.256, 9.758], [7.331, 5.355, 7.053], [2.205, 8.012, 12.481], [8.602, 1.874, 5.464], [3.6, 3.776, 10.009], [1.222, 7.476, 7.728], [6.362, 3.542, 5.404], [3.753, 7.246, 6.828], [2.174, 0.802, 6.618], [5.644, 6.242, 11.122], [5.979, 4.816, 6.334], [10.334, 9.829, 8.213], [5.356, 10.391, 7.503], [4.13, 4.898, 8.93], [1.809, 9.721, 6.59], [3.94, 3.933, 13.666], [5.339, 3.589, 12.934], [3.577, 0.885, 5.798], [9.316, 1.281, 10.092], [5.73, 4.834, 11.917], [8.757, 9.139, 12.081], [8.545, 7.534, 8.183], [7.73, 5.507, 21.996], [4.067, 4.813, 16.122], [2.478, 6.626, 22.293], [4.209, 5.288, 18.877], [0.822, 0.41, 17.917], [9.48, 1.374, 22.294], [9.46, 6.334, 20.245], [7.728, 8.033, 21.804], [2.457, 1.358, 20.167], [4.228, 4.042, 23.393], [4.22, 2.786, 21.81], [5.979, 7.998, 23.756], [2.478, 1.377, 22.294], [7.387, 0.664, 18.162], [5.981, 6.624, 22.288], [4.228, 9.291, 23.391], [2.481, 5.192, 23.823], [8.532, 7.411, 15.012], [9.952, 9.125, 13.14], [0.726, 8.032, 21.807], [7.776, 2.155, 19.472], [1.919, 9.235, 17.455], [4.874, 3.65, 19.838], [5.982, 5.19, 23.816], [0.727, 2.783, 21.812], [7.95, 0.506, 14.736], [7.423, 9.179, 14.947], [5.98, 1.375, 22.293], [9.48, 2.747, 23.764], [2.476, 7.999, 23.762], [5.979, 10.439, 23.819], [2.48, 10.441, 23.82], [4.228, 0.26, 22.001], [7.728, 2.783, 21.809], [10.325, 5.769, 15.61], [9.584, 7.508, 16.931], [7.727, 6.003, 19.388], [0.74, 5.956, 19.347], [4.116, 0.484, 19.258], [0.288, 6.545, 13.012], [3.542, 0.095, 17.452], [0.729, 9.288, 23.392], [7.73, 9.287, 23.39], [9.48, 10.437, 23.821], [0.458, 8.584, 15.884], [2.738, 9.183, 15.477], [5.98, 6.659, 20.163], [0.094, 4.086, 16.77], [9.309, 5.577, 17.884], [7.73, 0.258, 22.002], [4.167, 7.658, 19.606], [1.343, 8.997, 13.998], [9.478, 7.996, 23.759], [0.711, 1.846, 19.304], [3.532, 7.458, 17.616], [7.731, 4.041, 23.389], [6.912, 4.043, 19.284], [9.478, 5.19, 23.818], [4.163, 2.503, 18.578], [0.73, 4.039, 23.396], [2.952, 9.254, 19.444], [5.978, 2.75, 23.761], [6.043, 9.354, 16.446], [0.73, 0.256, 22.001], [0.731, 5.505, 22.003], [2.478, 2.75, 23.766], [9.481, 6.624, 22.29], [4.22, 8.035, 21.807], [8.56, 9.398, 16.812], [4.228, 5.509, 22.002], [9.349, 2.561, 17.832], [1.602, 5.537, 17.451], [8.469, 5.111, 13.338], [9.469, 1.41, 20.19], [3.408, 3.382, 15.27], [4.341, 10.455, 15.522], [8.173, 3.436, 13.798], [8.122, 2.746, 12.16], [7.676, 7.657, 18.199], [6.459, 3.446, 14.114], [2.024, 0.284, 13.452], [5.913, 1.633, 20.174], [1.414, 1.291, 12.195], [6.959, 9.369, 17.979], [8.79, 1.158, 16.44], [5.263, 2.179, 12.091], [0.744, 3.825, 18.911], [9.517, 6.193, 14.132], [9.149, 3.097, 15.244], [2.439, 6.596, 20.171], [3.34, 5.709, 17.389], [4.346, 1.95, 15.418], [1.691, 3.335, 15.772], [5.576, 9.327, 19.154], [5.471, 9.28, 14.072]]}, "structure_after_r2SCAN": {"cell_angstrom": [10.5, 10.5, 29.0], "elements": "O O O O Si O O Si Si Si O O Si O O O O Si Si O O O O O Si Si O Si O O O O O Si Si Si O Si Si Si Si O O O O O O Si O O O O O O O O O O Si Si Si O O Si O O Si O O O Si O O O Hf O O Hf O O O Hf O O Hf O Hf Hf O O O O Hf Hf Hf O O O Hf Hf O O O O O O O Hf Hf Hf Hf O O Hf Hf O O O O Hf O O Hf Hf O Hf O Hf O O O Hf O O O O O O Hf O O O O O O O Ge In Ge O O O O O Ge Ge In O O Ge O O Ge O O O O", "tags": "01001011111001110110111010011010100000000111001001101010000100000110111021211212122221222112111221122222221111111222111112112112121212122222121111111111111111111111111", "positions_angstrom": [[6.782, 2.084, 7.417], [9.088, 8.376, 10.586], [2.41, 1.189, 8.214], [6.141, 0.869, 5.177], [1.727, 6.624, 11.818], [6.708, 7.78, 6.446], [5.255, 7.281, 12.187], [9.052, 1.395, 11.666], [0.178, 5.358, 9.671], [5.952, 8.687, 12.527], [2.337, 2.644, 12.006], [4.824, 8.987, 5.298], [7.979, 6.825, 6.864], [0.91, 4.024, 10.248], [4.704, 6.072, 9.844], [2.602, 5.264, 11.828], [10.348, 5.186, 8.099], [2.513, 0.303, 9.584], [8.445, 7.111, 9.78], [9.706, 1.882, 7.82], [1.295, 0.5, 10.62], [7.581, 8.305, 12.754], [9.185, 5.727, 10.181], [5.014, 4.557, 7.614], [5.276, 0.866, 11.021], [10.426, 5.354, 6.484], [1.465, 5.712, 6.032], [2.372, 3.882, 10.991], [2.332, 9.274, 9.103], [2.702, 5.34, 8.309], [1.014, 6.616, 10.356], [10.083, 3.88, 5.927], [10.344, 1.596, 12.614], [9.359, 0.531, 8.654], [7.016, 2.098, 5.804], [4.957, 0.007, 5.905], [5.346, 5.989, 5.356], [6.513, 0.741, 8.274], [1.21, 9.049, 7.937], [5.143, 7.518, 5.965], [9.977, 2.309, 6.273], [6.979, 6.837, 10.369], [8.283, 0.02, 11.994], [0.723, 7.317, 18.239], [9.336, 6.486, 5.988], [7.905, 10.429, 8.292], [3.797, 0.679, 10.44], [2.366, 6.455, 7.182], [0.948, 1.643, 5.938], [5.662, 9.855, 11.49], [6.2, 1.227, 9.762], [7.331, 5.355, 7.053], [2.459, 7.964, 12.291], [8.602, 1.874, 5.464], [3.628, 3.701, 9.939], [1.222, 7.476, 7.728], [6.362, 3.542, 5.404], [3.753, 7.246, 6.828], [2.174, 0.802, 6.618], [5.712, 6.148, 11.107], [5.979, 4.816, 6.334], [10.334, 9.829, 8.213], [5.356, 10.391, 7.503], [4.13, 4.898, 8.93], [1.809, 9.721, 6.59], [4.045, 3.755, 13.587], [5.468, 3.479, 12.884], [3.577, 0.885, 5.798], [9.351, 1.22, 10.106], [5.816, 4.699, 11.814], [8.9, 9.041, 12.04], [8.545, 7.534, 8.183], [7.917, 4.928, 21.891], [4.238, 4.367, 16.066], [2.665, 6.048, 22.188], [4.393, 4.819, 18.774], [0.93, -0.025, 17.773], [9.667, 0.796, 22.189], [9.617, 5.813, 20.139], [7.915, 7.455, 21.699], [2.615, 0.812, 20.072], [4.415, 3.464, 23.288], [4.407, 2.207, 21.705], [6.166, 7.42, 23.651], [2.665, 0.799, 22.189], [7.724, 0.045, 18.254], [6.167, 6.046, 22.183], [4.415, 8.713, 23.286], [2.668, 4.614, 23.718], [8.73, 7.128, 14.899], [10.12, 8.986, 13.051], [0.912, 7.454, 21.702], [7.968, 1.641, 19.393], [2.15, 8.716, 17.326], [5.063, 3.168, 19.749], [6.169, 4.612, 23.711], [0.914, 2.205, 21.707], [8.532, 0.156, 14.971], [7.703, 8.948, 14.917], [6.166, 0.796, 22.188], [9.666, 2.169, 23.659], [2.663, 7.421, 23.657], [6.166, 9.86, 23.714], [2.667, 9.862, 23.715], [4.415, -0.318, 21.896], [7.915, 2.204, 21.704], [10.555, 5.49, 15.512], [9.781, 7.028, 16.86], [7.894, 5.471, 19.272], [0.917, 5.481, 19.281], [4.293, -0.012, 19.207], [0.666, 6.596, 13.126], [3.696, -0.351, 17.387], [0.915, 8.71, 23.286], [7.916, 8.709, 23.284], [9.666, 9.859, 23.716], [0.636, 8.263, 15.815], [2.951, 8.807, 15.342], [6.154, 6.102, 20.073], [0.15, 3.681, 16.57], [9.485, 5.095, 17.764], [7.916, -0.32, 21.897], [4.349, 7.14, 19.519], [1.508, 8.73, 13.905], [9.665, 7.418, 23.654], [0.898, 1.48, 19.287], [3.654, 6.992, 17.508], [7.917, 3.462, 23.284], [7.084, 3.518, 19.17], [9.665, 4.612, 23.713], [4.292, 2.024, 18.532], [0.916, 3.461, 23.29], [3.137, 8.751, 19.353], [6.165, 2.172, 23.656], [6.28, 9.015, 16.394], [0.916, -0.322, 21.896], [0.918, 4.926, 21.897], [2.664, 2.171, 23.661], [9.668, 6.045, 22.184], [4.407, 7.456, 21.702], [8.76, 8.824, 16.839], [4.415, 4.93, 21.896], [9.619, 2.115, 17.759], [1.743, 5.037, 17.389], [8.884, 4.941, 13.063], [9.676, 0.93, 20.106], [3.511, 3.04, 15.126], [4.528, 10.131, 15.491], [8.321, 3.394, 13.728], [8.143, 2.619, 12.147], [7.799, 7.11, 18.111], [6.61, 3.503, 14.055], [2.049, 0.106, 13.446], [6.088, 1.114, 20.068], [1.467, 1.164, 12.221], [7.14, 8.845, 17.95], [9.574, 0.297, 16.721], [5.387, 2.023, 12.12], [0.946, 3.42, 19.011], [9.794, 6.004, 14.033], [9.295, 3.087, 15.135], [2.634, 6.074, 20.083], [3.47, 5.231, 17.315], [4.44, 1.604, 15.189], [1.799, 2.947, 15.598], [5.73, 8.8, 19.08], [5.762, 9.251, 14.022]]}, "run_times": ["melt and quench of 2 cells with the learned potential PET-MAD, 64 runs (167 atoms): 2,345 to 8,513 s each on 4 vCPUs (AMD EPYC, Intel Xeon).", "r²SCAN relaxation, 126 runs (167 atoms): 116 to 744 s each on 16 vCPUs (AMD EPYC, Intel Xeon).", "HSE06 single point, 4 runs (167 atoms): 436 to 985 s each on 16 vCPUs (AMD EPYC, Intel Xeon).", "r²SCAN relaxation (167 atoms): 988 s on 16 vCPUs (Intel Xeon)."]}